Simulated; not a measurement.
{"fragment": "NHNH", "formula": "H2N2", "face": "Rh(111)", "about": "Part of a network of reactions for the thermal atomic layer deposition of Rh on itself. The slab was cut from the crystal at rev-vdW-DF2's lattice (a = 3.811 Å), and is 6.6 Å thick, with its lowest 50% of atoms held. In rev-vdW-DF2's tests of this slab with Cl, CO and an adatom, a finer k-mesh than the energies' moved an energy of adsorption by up to 0.01 eV (0.6%), a wider cell (where the site was the same) by 0.04 eV (2.1%), and more held layers by 0.06 eV (3.0%), where the percentages are of those energies' mean size. The clean slab has no moment in rev-vdW-DF2, but r²SCAN+rVV10 has a magnetic state that is 3 meV an atom lower, which isn't used.", "method": "Plane-wave PAW DFT. rev-vdW-DF2 made the structures and vibrations, from starts that learned potentials proposed, and r²SCAN+rVV10, optB88-vdW and RPBE are single points on those structures. optB88-vdW is close kin to rev-vdW-DF2, so their agreement shows little, and RPBE has no dispersion, so it binds large fragments too weakly. A star marks what is adsorbed. Each fragment is alone in its cell on a clean face, where a film that grows is crowded and rough. Energies are electronic, with no zero-point energy unless they say so. The slab is Rh64, with its lowest 32 atoms held, in a cell of 1.01 nm² by 22.5 Å, with a dipole correction. Its k-mesh is 2×2 shifted for structures and 3×3 shifted for energies, which are extrapolated from a Gaussian smearing of 0.2 eV. Each energy had a search for lower electronic states. rev-vdW-DF2's also tested for a magnet, and the other methods have spin only where it found one. Free molecules and solids were relaxed in rev-vdW-DF2 too, in cells and meshes of their own, and each method has one cutoff for them and the slab. Atoms count as bonded within 1.22 times the sum of their covalent radii plus 0.1 Å, and hollows of different stacking aren't told apart. Wavenumbers are with the slab held still, so by the reduced mass the stretch of a bond to one of its atoms is too low, by up to about half where that atom is much the lighter.", "search": "The learned potential PET-MAD relaxed 40 starts, which were made by docking it at random sites. It then tried 16 changes to the lowest. Another learned potential relaxed 96 more starts. DFT relaxed 3 of the proposed structures.", "known_errors": ["Against 9 binding energies of H, O and small molecules on Ru, Rh and Ir, derived from measurements, the mean absolute error was 0.33 eV (29% of the mean size) in rev-vdW-DF2, 0.49 (43%) in r²SCAN+rVV10, 0.33 (29%) in optB88-vdW and 0.29 (25%) in RPBE. In rev-vdW-DF2, all of them were too strong. RPBE's error is mostly that of NH₃ and two alkanes, which it binds too weakly or not at all. In rev-vdW-DF2, 7 differences between them of over 0.2 eV (0.61 on average) were 25% off, and 100% had the right sign. So rev-vdW-DF2 missed our pass mark (0.2 eV and 25%, with differences under 50% off and 85% right in sign). Trends between faces are barely tested. No measured case had a halogen, a precursor or a large ligand, or was on Mo or a compound.", "A random 75 early fragments were searched again, about three times as hard and from another seed. In rev-vdW-DF2 that found a state over 0.1 eV lower (3% of a mean formation energy) in 6 of them, by at most 0.8 eV. The larger ones among them had had about 50 to 65 starts on PET-MAD, where later ones have 112."], "adsorption_energy_eV": {"reaction": "NHNH(g) → NHNH*", "rev-vdW-DF2": -2.01, "r²SCAN+rVV10": -2.26, "optB88-vdW": -1.94, "RPBE": -1.08, "range": "1.18 eV, 65% of their mean size (0.32 eV without RPBE)", "signs": "agree"}, "formation_energy_eV": {"reaction": "2 NH3(g) → NHNH* + 2 H2(g)", "rev-vdW-DF2": 1.23, "r²SCAN+rVV10": 1.32, "optB88-vdW": 1.24, "RPBE": 2.17, "range": "0.94 eV, 63% of their mean size (0.09 eV without RPBE)", "signs": "agree"}, "desorption": {"about": "Whole, by detailed balance with an ideal gas, assuming that every collision sticks with no barrier, on 15 sites a nm². It may react sooner. The adsorbate's atoms vibrate harmonically on a rigid slab, with imaginary modes and those under 50 cm⁻¹ raised to that, which understates the entropy of what is loosely bound.", "°C": [200, 300, 400], "rev-vdW-DF2_zero_point_change_on_adsorbing_eV": 0.05, "free_energy_of_adsorption_at_10_Pa_eV": {"rev-vdW-DF2": [-0.74, -0.48, -0.23], "r²SCAN+rVV10": [-0.99, -0.73, -0.48], "optB88-vdW": [-0.66, -0.41, -0.15], "RPBE": [0.19, 0.45, 0.7]}, "log10_rate_constant_per_s": {"rev-vdW-DF2": [-3.7, -0.1, 2.4], "r²SCAN+rVV10": [-6.4, -2.3, 0.5], "optB88-vdW": [-2.9, 0.5, 2.9], "RPBE": [6.2, 8.1, 9.3], "range": [12.6, 10.4, 8.8], "range_without_RPBE": [3.5, 2.8, 2.4]}}, "in_rev-vdW-DF2": {"bonded": "N to 1 Rh; N to 2 Rh", "bonds_to_the_slab_Å": {"N1–Rh(s)": [1.98], "N3–Rh(s)": [2.06, 2.1]}, "own_bonds_Å": {"N1–H2": 1.03, "N1–N3": 1.36, "N3–H4": 1.03}, "bader_charge_e": -0.33, "bader_charges_e": {"N1": -0.54, "H2": 0.38, "N3": -0.57, "H4": 0.39}, "work_function_eV": {"clean": 5.43, "with_it": 4.66}, "d_band_centre_of_the_bonded_atoms_when_clean_eV": -1.77, "largest_move_of_a_slab_atom_Å": 0.12, "wavenumbers_cm-1": "150 246 301 326 435 515 678 1070 1169 1324 3293 3309", "poses_and_their_eV_above_it_on_the_structures_mesh": [["N to 1 Rh; N to 2 Rh", 0.0], ["N to 2 Rh (×2)", 0.02], ["N to 1 Rh (×2)", 0.06]], "structure_Å": "N1 0.00 0.00 1.89; H2 0.62 0.24 2.68; N3 -0.09 -1.33 1.64; H4 -0.01 -1.93 2.48; Rh(s) -0.05 0.81 0.09; Rh(s) -1.40 -1.61 0.08; Rh(s) 1.30 -1.64 0.09"}, "run_times": ["a search for a fragment's poses with the learned potential PET-MAD (68 atoms): 96 s on 16 vCPUs (AMD EPYC).", "relaxations with a learned potential, and not DFT (68 atoms): 6 s on one shared H100.", "rev-vdW-DF2 relaxation of a slab, 4 runs (64 to 68 atoms): 27 to 102 s each on 16 vCPUs (AMD EPYC).", "rev-vdW-DF2 single point on a slab, with a search for lower electronic states, 4 runs (64 to 68 atoms): 21 to 303 s each on 16 vCPUs (AMD EPYC).", "r²SCAN+rVV10 single point on a slab, with a search for lower electronic states, 2 runs (64 to 68 atoms): 103 to 176 s each on 16 vCPUs (AMD EPYC).", "optB88-vdW single point on a slab, with a search for lower electronic states, 2 runs (64 to 68 atoms): 43 to 59 s each on 16 vCPUs (AMD EPYC).", "RPBE single point on a slab, with a search for lower electronic states, 2 runs (64 to 68 atoms): 26 to 33 s each on 16 vCPUs (AMD EPYC).", "rev-vdW-DF2 force constants of an adsorbate by finite differences in the DFT code (68 atoms): 334 s on 16 vCPUs (AMD EPYC)."]}